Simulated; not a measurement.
{"formula": "LaRuGa3", "space_group": "Pm-3m", "property": "relaxed structure and formation energy", "method": {"name": "r²SCAN", "program": "dft", "known_error": "On alloys and other crystals with few anions or none in our tests, it missed measured formation enthalpies by 0.05 eV per atom and volumes by 1.5% on average. Its competing phases and elements may have used any of our builds. Put on one zero, their energies agreed within 0.13 meV per atom in nine of ten, but about one magnetic run in fifty ended in another state."}, "notes": ["A learned potential took the relaxation's first steps, and DFT finished it. No distortion of lower symmetry was looked for, except any that an order of spins or orbitals brings, so the crystal may be unstable against one.", "The hull is built from a list of measured and predicted phases of these elements, in the same method. Most of those were relaxed by a learned potential and then loosely by DFT, which in a few left the potential's cell as it was.", "In our tests the cohesive energies of 22 transition metals missed by 0.4 eV per atom on average, and a compound carries its elements' errors in proportion.", "The states at the Fermi level are averaged over about 0.1 eV.", "The formation energy is relative to double hcp La, hcp Ru and α-Ga."], "values": {"formation_energy_eV_per_atom": -0.536, "energy_above_hull_meV_per_atom": 99, "cohesive_energy_eV_per_atom": 4.28, "band_gap_eV": 0.0, "states_at_fermi_level_per_eV_per_atom": 0.25, "unenhanced_sommerfeld_coefficient_mJ_per_K2_per_mol_of_atoms": 0.59, "density_g_per_cm3": 7.04, "volume_Å3_per_atom": 21.17, "magnetic_order": "none", "dimensions_of_bonding": 3, "is_polar": false, "nearest_neighbours_Å": {"Ru–Ga": 2.37, "La–Ga": 3.35}, "neighbours": {"La": "12 Ga at 3.35 Å [cuboctahedron]", "Ru": "6 Ga at 2.37 Å [octahedron]", "Ga": "2 Ru at 2.37 Å (180° apart), 4 La at 3.35 Å and 8 Ga at 3.35 Å"}, "lowest_mixture_of_other_formulas": [{"formula": "LaRuGa2", "space_group": "Pnma", "share_of_atoms": 0.4, "formation_energy_eV_per_atom": -0.643, "structure_is_from": "OQMD"}, {"formula": "LaGa2", "space_group": "P6/mmm", "share_of_atoms": 0.3, "formation_energy_eV_per_atom": -0.819, "structure_is_from": "the Materials Project"}, {"formula": "RuGa2", "space_group": "Fddd", "share_of_atoms": 0.3, "formation_energy_eV_per_atom": -0.439, "structure_is_from": "the Materials Project"}], "energy_above_that_mixture_meV_per_atom": 99}, "structure": {"cell": {"a": 4.731}, "sites": [["La", "1a", 0, 0, 0], ["Ru", "1b", 0.5, 0.5, 0.5], ["Ga", "3c", 0, 0.5, 0.5]], "relaxed_in": "r²SCAN", "before_relaxation": {"source": "a calculated one from the Alexandria database", "space_group": "Pm-3m", "cell": {"a": 4.766}, "sites": [["La", "1a", 0, 0, 0], ["Ru", "1b", 0.5, 0.5, 0.5], ["Ga", "3c", 0, 0.5, 0.5]]}}, "notes_on_the_results": {"notes": ["Another structure of this formula, one built by analogy with a form of GdRuGa₃, in space group Pm-3m too but with its atoms arranged differently, lies 32 meV per atom below the crystal. That structure has a formation energy of −0.568 eV per atom and 19.0 Å³ per atom, and is listed with 15 atoms in its primitive cell. On its own mesh of k-points, that structure's gap is zero in r²SCAN.", "No lower state came from starting with parallel or opposed spins.", "Its electrons could fill whole bands, but these overlap the next by at least 1.11 eV."]}, "run_times": {"relaxation_and_ground_state": ["The learned potential PET-MAD, first guess at the structure, which DFT may not use (5 atoms): 12 s on 4 vCPUs (Intel Xeon).", "r²SCAN single point, 10 runs: from 5 s (5 atoms, 500 k-points, light settings) to 22 s (10 atoms, 216 k-points, spin-polarised, light settings) on 4 vCPUs (Intel Xeon), summing to 1.7 min.", "r²SCAN relaxation (5 atoms, 500 k-points, 4 steps): 10 s on 4 vCPUs (Intel Xeon).", "r²SCAN single point with band energies (5 atoms, 500 k-points, bands at 85 k-points): 10 s on 4 vCPUs (Intel Xeon).", "Together these used 9.0 vCPU-minutes."]}}